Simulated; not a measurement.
{"formula": "ScSe", "space_group": "P6_3/mmc", "property": "plasma frequency and Fermi velocity", "method": {"name": "r²SCAN", "program": "The DFT code and BoltzTraP2 26.3.1", "known_error": "In our tests on 28 metals, its plasma frequencies missed the measured ones by 13% in the median and were mostly too high, most of all in the magnets Fe and FeSn, at 1.7 and 2.6 times the measured."}, "notes": ["BoltzTraP2 interpolated the bands from 684 irreducible k-points. The sums over the Fermi surface are at 300 K, without spin–orbit coupling. The plasma frequency is Drude's, unscreened. All electrons are taken to have one mean free path λ, which isn't calculated. Correlations that make electrons heavier are left out."], "structure": {"cell": {"a": 3.82, "c": 12.897}, "sites": [["Sc", "4f", "1/3", "2/3", 0.6174], ["Se", "2a", 0, 0, 0], ["Se", "2c", "1/3", "2/3", 0.25]], "relaxed_in": "r²SCAN", "starting_structure": "a calculated one from the Open Quantum Materials Database"}, "values": {"plasma_frequency_eV": 2.51, "rms_fermi_velocity_1e5_m_per_s": 3.23, "resistivity_times_mean_free_path_1e-16_ohm_m2": 29.9, "lowest_plasma_frequency_eV": 1.81, "highest_plasma_frequency_eV": 2.8, "resistivity_times_mean_free_path_along_best_axis_1e-16_ohm_m2": 25.7, "resistivity_times_mean_free_path_along_worst_axis_1e-16_ohm_m2": 44.4}, "ground_state": {"method": "r²SCAN", "program": "dft", "energy_above_hull_meV_per_atom": 0, "magnetic_order": "none"}, "notes_on_the_results": {"notes": ["The plasma frequency is 2.80 eV in the ab plane and 1.81 along c, with a root mean square of 2.51.", "The resistivity times λ is 25.7 × 10⁻¹⁶ Ω m² in the ab plane and 44.4 along c, with a harmonic mean of 29.9."]}, "run_times": {"this_property": ["r²SCAN single point with band energies, 2 runs (8 atoms, 300 k-points): 11 s (bands at 57 k-points) and 13 s (bands at 99 k-points) on 4 vCPUs (AMD EPYC).", "r²SCAN single point with band energies, 5 runs (8 atoms, 300 k-points): from 7 s (bands at 320 k-points) to 12 s (bands at 684 k-points) on 16 vCPUs (AMD EPYC), summing to 46 s.", "BoltzTraP2, band interpolation and Boltzmann transport, 4 runs (8 atoms, 6 bands): from 4 s (57 irreducible k-points) to 7 s (684 irreducible k-points) on 4 vCPUs (AMD EPYC), summing to 20 s.", "Together these used 15 vCPU-minutes."]}}